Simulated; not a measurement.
{"material": "CaRh2P2", "space_group": "I4/mmm (139)", "method": "Plane-wave PAW DFT in our DFT code, on a perfect, fully ordered crystal, which may really be disordered, or stable only at another pressure or temperature. The main method, r²SCAN, relaxed it at 0 K within its space group, and searched its primitive cell for a lower electronic or magnetic state. Its Fermi surface is in r²SCAN, PBEsol, LAK (the meta-GGA of Lebeda, Aschebrock and Kümmel), HSE06 and r²SCAN with spin–orbit coupling, all from that structure and any moments, with no further search. Spin–orbit coupling is left out unless it's named. The interpolated bands were cut into sheets at a row of energies, for a thermal mean at 295 K, and Chambers's formula was summed over the electrons' semiclassical orbits on them, without magnetic breakdown. Except in any section on phonons, the scattering isn't calculated. Every state is assumed to have either the same mean free path λ or the same relaxation time, whose size then cancels from the weak-field Hall coefficient. The Hall tensors for assumed scattering in r²SCAN, PBEsol, LAK, HSE06 and r²SCAN with spin–orbit coupling, at 295 K, and any bands' parts of them, come instead from further runs, in which our own code summed the weak-field limit of Chambers's formula over the sheets' triangles, with no orbits. Those sheets were cut at the usual accuracy. In r²SCAN with spin–orbit coupling that sum took a denser row of energies, since its terms change sharply with energy.", "definitions": "The Hall tensor R is that of E = (R B) × J, and is negative for electrons. Its mean is a third of its trace. The Hall density is 1/|eR|, from that mean, and counts the carriers only for a single round pocket. ρλ is the resistivity times an equal path, and its mean is that of the mean conductivity. The Hall mobility is the size of the mean R over the mean resistivity, so in an anisotropic metal it mixes directions. It's left out where the anisotropy is extreme, or puts it above the mobility for every choice of axes. The ballistic conductance is per area of the named plane. x lies along a, y in the plane of a and b, and z at right angles to both.", "tests": "Our tests, as shares of a Hall tensor's largest component (or of 0.5e-10 m³/C, if that is more), for assumed scattering: in the main method, finer meshes and sheets moved about 4,000 metals' tensors at 0 K by a median 0.3%, about one in 100 by over 10%, and the worst by 56%. Our own sum over the triangles stands in for the orbits where the usual sheets failed, where ρλ differs over tenfold between directions, or where the tensors at 0 and 295 K lie very far apart. In PBEsol, VASP with BoltzTraP2 repeated 131 cells of up to 8 atoms within a median 2.5% for equal paths and 5% for equal times, though a tenth were over about 20% off, and the worst 73%. The finer settings moved the mean transverse magnetoresistance at 100 T nm by a median 0.3% of itself and up to 20%, where it's over 0.001%. HSE06's k-mesh is twice as coarse as the others', and neither it nor the phonons' meshes were tested.", "lab_check": "Our Hall coefficients missed their lab check, which was fixed beforehand for equal paths. In 15 nonmagnetic compounds at room temperature, two of them silicides and none an aluminide, the main method's differed from the measured ones by a median 59%, with one sign wrong, and 5 of 14 elements' signs were wrong too. For equal times the compounds' differed by 57%, with no sign wrong. With the phonons' own scattering they differed by 39%, with no sign wrong, in the 14 that gave a value. Most of the measurements are of films or were read off figures, and three doubtful ones were left out. Other studies of three of our worst misses, which we looked for only afterwards, differ from those used by up to tenfold and lie nearer to ours, so these figures may overstate our errors up to twofold.", "series": ["Crystals in I4/mmm with 2 P, 2 Rh and 1 X in the primitive cell: Hall coefficients", "Crystals in I4/mmm with 1 Ca, 2 P and 2 X in the primitive cell: Hall coefficients", "Crystals in I4/mmm with 1 Ca, 2 Rh and 2 X in the primitive cell: Hall coefficients"], "doubts": ["Some of these results are doubtful; see the notes after them."], "with_the_phonons'_scattering": "Its phonons weren't calculated, so its stability is unchecked too.", "Hall_coefficient_at_295_K_for_assumed_scattering_1e-10_m3_C": {"r²SCAN": {"equal_mean_free_paths": {"field along a": 1.0, "field along c": 2.35, "mean": 1.45}, "equal_relaxation_times": {"field along a": 0.181, "field along c": 3.42, "mean": 1.26}}, "PBEsol": {"equal_mean_free_paths": {"field along a": 0.919, "field along c": 2.26, "mean": 1.37}, "equal_relaxation_times": {"field along a": 0.595, "field along c": 4.26, "mean": 1.82}}, "LAK": {"equal_mean_free_paths": {"field along a": 0.777, "field along c": 3.73, "mean": 1.76}, "equal_relaxation_times": {"field along a": 0.267, "field along c": 3.38, "mean": 1.3}}, "HSE06": {"equal_mean_free_paths": {"field along a": 0.387, "field along c": 1.96, "mean": 0.911}, "equal_relaxation_times": {"field along a": -3.77, "field along c": 1.29, "mean": -2.08}}, "r²SCAN with spin–orbit coupling": {"equal_mean_free_paths": {"field along a": 0.256, "field along c": 1.83, "mean": 0.779}, "equal_relaxation_times": {"field along a": -1.25, "field along c": 1.21, "mean": -0.431}}}, "its_mean_for_equal_paths": {"sign": "All 5 methods with a value have it positive, though they share that assumption.", "range_across_methods_1e-10_m3_C": 0.981, "as_percent_of_their_mean_size": 78.0, "equal_times_give_the_opposite_sign_in": ["HSE06", "r²SCAN with spin–orbit coupling"]}, "from_that_mean": {"r²SCAN": {"sign": "as of holes", "Hall_density_1e22_per_cm3": 4.31, "Hall_density_per_atom": 0.671, "Hall_mobility_for_each_nm_of_path_cm2_V_s": 0.712}, "PBEsol": {"sign": "as of holes", "Hall_density_1e22_per_cm3": 4.57, "Hall_density_per_atom": 0.711, "Hall_mobility_for_each_nm_of_path_cm2_V_s": 0.681}, "LAK": {"sign": "as of holes", "Hall_density_1e22_per_cm3": 3.55, "Hall_density_per_atom": 0.552, "Hall_mobility_for_each_nm_of_path_cm2_V_s": 0.891}}, "by_band_in_r²SCAN_for_equal_paths": {"about": "The bands near the Fermi level, upwards in energy, but for those with next to no part. Two that a screw axis sticks together on a face of the zone count as one.", "bands": [{"percent_of_the_conductivity": 0.9, "part_of_the_mean_Hall_coefficient_1e-10_m3_C": 0.747}, {"percent_of_the_conductivity": 50.0, "part_of_the_mean_Hall_coefficient_1e-10_m3_C": 7.14}, {"percent_of_the_conductivity": 49.1, "part_of_the_mean_Hall_coefficient_1e-10_m3_C": -6.44}]}, "magnetoresistance": {"about": "The rise of the resistivity in a field, in % and to no finer than 0.001, for equal paths. It depends only on the field times the path. A mean is over fields and currents along x, y and z. These values have no lab check.", "transverse_mean": {"r²SCAN": {"100 T nm": 1.9, "1000 T nm": 62.0}, "PBEsol": {"100 T nm": 1.9, "1000 T nm": 63.0}, "LAK": {"100 T nm": 1.8, "1000 T nm": 59.0}, "HSE06": {"100 T nm": 1.6, "1000 T nm": 61.0}, "r²SCAN with spin–orbit coupling": {"100 T nm": 1.5, "1000 T nm": 57.0}}, "longitudinal_mean": {"r²SCAN": {"100 T nm": 0.79, "1000 T nm": 15.0}, "PBEsol": {"100 T nm": 0.91, "1000 T nm": 17.0}, "LAK": {"100 T nm": 0.73, "1000 T nm": 14.0}, "HSE06": {"100 T nm": 0.44, "1000 T nm": 9.5}, "r²SCAN with spin–orbit coupling": {"100 T nm": 0.63, "1000 T nm": 13.0}}, "in_r²SCAN_at_100_T_nm": {"field along x": {"current along x": 1.0, "current along y": 2.0, "current along z": 2.1}, "field along y": {"current along x": 2.0, "current along y": 1.0, "current along z": 2.1}, "field along z": {"current along x": 1.5, "current along y": 1.5, "current along z": 0.33}}}, "Fermi_surface": {"r²SCAN": {"rho_lambda_1e-16_ohm_m2": {"along a": 28.8, "along c": 12.9, "mean": 20.4}, "mean_speed_1e5_m_s": 3.78, "ballistic_conductance_1e15_S_m2": {"(001)": 0.493, "(100)": 0.299, "(110)": 0.298, "(101)": 0.329, "(111)": 0.316}}, "PBEsol": {"rho_lambda_1e-16_ohm_m2": {"along a": 28.5, "along c": 12.6, "mean": 20.0}, "mean_speed_1e5_m_s": 3.64, "ballistic_conductance_1e15_S_m2": {"(001)": 0.505, "(100)": 0.304, "(110)": 0.303, "(101)": 0.333, "(111)": 0.321}}, "LAK": {"rho_lambda_1e-16_ohm_m2": {"along a": 28.0, "along c": 12.4, "mean": 19.7}, "mean_speed_1e5_m_s": 3.77, "ballistic_conductance_1e15_S_m2": {"(001)": 0.508, "(100)": 0.307, "(110)": 0.305, "(101)": 0.339, "(111)": 0.325}}, "HSE06": {"rho_lambda_1e-16_ohm_m2": {"along a": 28.2, "along c": 17.6, "mean": 23.5}, "mean_speed_1e5_m_s": 4.47, "ballistic_conductance_1e15_S_m2": {"(001)": 0.382, "(100)": 0.282, "(110)": 0.289, "(101)": 0.297, "(111)": 0.296}}, "r²SCAN with spin–orbit coupling": {"rho_lambda_1e-16_ohm_m2": {"along a": 30.5, "along c": 12.7, "mean": 20.8}, "mean_speed_1e5_m_s": 3.62, "ballistic_conductance_1e15_S_m2": {"(001)": 0.495, "(100)": 0.286, "(110)": 0.287, "(101)": 0.319, "(111)": 0.306}}}, "at_0_K": {"Hall_coefficient_1e-10_m3_C": {"r²SCAN": {"equal_mean_free_paths": {"field along a": 0.756, "field along c": -6.76, "mean": -1.75}, "equal_relaxation_times": {"field along a": 0.434, "field along c": 1.43, "mean": 0.767}}}, "largest_change_of_a_component_with_finer_meshes_and_sheets_in_r²SCAN": {"equal_mean_free_paths": {"1e-10_m3_C": 0.021, "percent_of_the_largest_component": 0.3}, "equal_relaxation_times": {"1e-10_m3_C": 0.022, "percent_of_the_largest_component": 1.5}}}, "copper_calculated_likewise": {"Hall_coefficient_at_295_K_1e-10_m3_C": {"with_the_phonons'_scattering": {"r²SCAN": -0.399, "PBEsol": -0.389, "RPBE": -0.477}, "equal_mean_free_paths": {"r²SCAN": -0.357, "PBEsol": -0.358, "LAK": -0.35, "HSE06": -0.375}, "equal_relaxation_times": {"r²SCAN": -0.452, "PBEsol": -0.453, "LAK": -0.444, "HSE06": -0.472}}, "transverse_magnetoresistance_at_100_T_nm_percent": {"r²SCAN": 0.027, "PBEsol": 0.027, "LAK": 0.027, "HSE06": 0.028}}, "structure_in_r²SCAN": {"conventional_cell": {"lengths_A": [4.0093, 4.0093, 9.6867], "angles_deg": [90.0, 90.0, 90.0]}, "primitive_vectors_A": [[-2.0046, 2.0046, 4.8433], [2.0046, -2.0046, 4.8433], [2.0046, 2.0046, -4.8433]], "fractional_sites": [["Ca", 0.0, 0.0, 0.0], ["Rh", 0.75, 0.25, 0.5], ["Rh", 0.25, 0.75, 0.5], ["P", 0.3843, 0.3843, 0.0], ["P", 0.6157, 0.6157, 0.0]]}, "notes_on_the_results": {"doubts": ["In HSE06 the program warned of a possible lower state, with a gap or unpaired spins, though true metals can get that warning too. None was searched for.", "In r²SCAN its bands' parts of the mean Hall coefficient for equal paths nearly cancel, so unequal scattering could change even its sign.", "In r²SCAN its ρλ differs 2.2-fold between directions, so a polycrystal's Hall coefficient can lie far from this mean.", "In PBEsol and HSE06 the Hall tensor's terms change sharply with energy, which our row of energies may not resolve, so at 295 K it may be 10% off or more."]}, "run_times": ["r²SCAN relaxation of the crystal, with a search for lower electronic states, in our DFT code (5 atoms): 218 s on 32 vCPUs (AMD EPYC).", "r²SCAN Fermi sheets at 295 K, with their orbits in a magnetic field, in our DFT code (5 atoms): 191 s on 16 vCPUs (AMD EPYC).", "r²SCAN Fermi sheets at 0 K, with their orbits in a magnetic field, in our DFT code, 2 runs (5 atoms): 19 to 65 s each on 16 vCPUs (AMD EPYC, Intel Xeon).", "PBEsol Fermi sheets at 295 K, with their orbits in a magnetic field, in our DFT code (5 atoms): 283 s on 16 vCPUs (Intel Xeon).", "LAK Fermi sheets at 295 K, with their orbits in a magnetic field, in our DFT code (5 atoms): 308 s on 16 vCPUs (Intel Xeon).", "HSE06 Fermi sheets at 295 K, with their orbits in a magnetic field, in our DFT code (5 atoms): 172 s on 16 vCPUs (Intel Xeon).", "r²SCAN with spin–orbit coupling Fermi sheets at 295 K, with their orbits in a magnetic field, in our DFT code (5 atoms): 199 s on 16 vCPUs (AMD EPYC 9755).", "r²SCAN Fermi sheets at 295 K, for the sum over their triangles, in our DFT code (5 atoms): 155 s on 16 vCPUs (Intel Xeon).", "PBEsol Fermi sheets at 295 K, for the sum over their triangles, in our DFT code (5 atoms): 163 s on 16 vCPUs (AMD EPYC).", "LAK Fermi sheets at 295 K, for the sum over their triangles, in our DFT code (5 atoms): 277 s on 16 vCPUs (Intel Xeon).", "HSE06 Fermi sheets at 295 K, for the sum over their triangles, in our DFT code (5 atoms): 148 s on 16 vCPUs (AMD EPYC).", "r²SCAN with spin–orbit coupling Fermi sheets at 295 K, for the sum over their triangles, in our DFT code, 2 runs (5 atoms): 227 to 482 s each on 16 vCPUs (AMD EPYC)."]}